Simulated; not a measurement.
{"formula": "MgGeSe3", "space_group": "P2_1/m", "property": "relaxed structure and formation energy", "method": {"name": "r²SCAN+rVV10", "program": "dft", "known_error": "On layered crystals in our tests, it missed measured formation enthalpies by 0.08 eV per atom and volumes by 1.9% on average. Its competing phases and elements may have used one too. Put on one zero, their energies agreed within 0.13 meV per atom in nine of ten, but about one magnetic run in fifty ended in another state."}, "notes": ["A learned potential took the relaxation's first steps, and DFT finished it. No distortion of lower symmetry was looked for, except any that an order of spins or orbitals brings, so the crystal may be unstable against one.", "The hull is built from a list of measured and predicted phases of these elements, in the same method. Most of those were relaxed by a learned potential and then loosely by DFT, which in a few left the potential's cell as it was.", "A label such as Se1 counts that element's sites, in the structure's order.", "The formation energy is relative to hcp Mg, diamond Ge and trigonal Se.", "Our list of phases has no other structure of this formula, so none was compared."], "caution": "Some of these results are doubtful; see the notes after them.", "values": {"formation_energy_eV_per_atom": -0.692, "energy_above_hull_meV_per_atom": 92, "cohesive_energy_eV_per_atom": 3.49, "band_gap_eV": 0.88, "gap_is_direct": true, "least_direct_gap_eV": 0.88, "density_g_per_cm3": 4.27, "volume_Å3_per_atom": 25.98, "magnetic_order": "none", "dimensions_of_bonding": 2, "is_polar": false, "nearest_neighbours_Å": {"Ge–Se": 2.29, "Mg–Se": 2.63}, "neighbours": {"Mg": "6 Se at 2.63 to 2.84 Å [MgSe₆ octahedron, angles 81 to 107°]", "Ge": "4 Se (1 at 2.29, 1 at 2.35 and 2 at 2.44 Å) [GeSe₄ tetrahedron, angles 101 to 128°]", "Se1": "1 Ge at 2.35 Å and 3 Mg (2 at 2.72 and 1 at 2.81 Å)", "Se2": "1 Ge at 2.29 Å and 2 Mg at 2.63 Å", "Se3": "2 Ge at 2.44 Å (101° apart) and 1 Mg at 2.84 Å"}, "shortest_distances_of_other_pairs_Å": {"Mg–Ge": 3.54, "Mg–Mg": 3.78, "Ge–Ge": 3.78}, "lowest_mixture_of_other_formulas": [{"formula": "Mg2GeSe4", "space_group": "Pnma", "share_of_atoms": 0.7, "formation_energy_eV_per_atom": -0.992, "structure_is_from": "the Materials Project"}, {"formula": "GeSe2", "space_group": "I-42d", "share_of_atoms": 0.3, "formation_energy_eV_per_atom": -0.301, "structure_is_from": "the Materials Project"}], "energy_above_that_mixture_meV_per_atom": 92}, "structure": {"cell": {"a": 6.377, "b": 3.78, "c": 10.915, "beta": 99.06}, "sites": [["Mg", "2e", 0.0984, 0.25, 0.1711], ["Ge", "2e", 0.3198, 0.25, 0.7376], ["Se", "2e", 0.1869, 0.25, 0.9267], ["Se", "2e", 0.6673, 0.25, 0.7076], ["Se", "2e", 0.8654, 0.25, 0.3724]], "relaxed_in": "r²SCAN+rVV10", "before_relaxation": {"source": "a calculated one from the Alexandria database", "space_group": "P2_1/m", "cell": {"a": 6.48, "b": 3.837, "c": 11.802, "beta": 97.6}, "sites": [["Mg", "2e", 0.1131, 0.25, 0.1659], ["Ge", "2e", 0.3055, 0.25, 0.7473], ["Se", "2e", 0.1613, 0.25, 0.9233], ["Se", "2e", 0.657, 0.25, 0.7246], ["Se", "2e", 0.8741, 0.25, 0.356]]}}, "notes_on_the_results": {"notes": ["Through its 6 Se, Mg shares edges with 4 Mg and 2 Ge, and corners with 3 Ge. Through its 4 Se, Ge shares edges with 2 Mg, and corners with 3 Mg and 2 Ge (Ge–Se–Ge 101°).", "The strongest bonds, judged by their lengths, form layers, and the shortest contact between those is Se–Se at 3.57 Å.", "No moments survive from a start with parallel spins.", "The band gap is direct, at Γ.", "At its size, the gap in r²SCAN+rVV10 is typically 20 to 40% too narrow, by our tests, and can be under half the real one."]}, "run_times": {"relaxation_and_ground_state": ["The learned potential PET-MAD, first guess at the structure, which DFT may not use (10 atoms): 15 s on 4 vCPUs (AMD EPYC).", "r²SCAN+rVV10 single point (10 atoms, 36 k-points, spin-polarised): 14 s on 4 vCPUs (AMD EPYC).", "r²SCAN+rVV10 relaxation, 2 runs (10 atoms): 9 s (150 k-points, 2 steps) and 11 s (80 k-points, 11 steps) on 16 vCPUs (AMD EPYC).", "r²SCAN+rVV10 single point with band energies (10 atoms, 80 k-points, bands at 153 k-points): 11 s on 16 vCPUs (AMD EPYC).", "r²SCAN+rVV10 single point with band energies, 3 runs (10 atoms, 80 k-points): from 11 s (bands at 11 k-points) to 15 s (bands at 17 k-points) on 4 vCPUs (AMD EPYC), summing to 38 s.", "Together these used 13 vCPU-minutes."]}}